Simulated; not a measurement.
{"material": "amorphous Y₀.₇B₀.₃O₁.₅ on 4H-SiC", "family": "amorphous insulators on GaN and silicon carbide", "design": {"channel": "4H-SiC", "host": "Y", "guest": "B", "share": 0.3, "nitrogen": 0}, "what": "one periodic stack of amorphous Y₀.₇B₀.₃O₁.₅ and 4H-SiC(0001), with two interfaces", "formula": "Y28B12C120H24O72Si120", "method": "Quenched from the melt with the learned potential PET-MAD, and partly relaxed in r²SCAN with the channel's inner planes held. The barriers use this stack's line-up, HSE06 edges for the channel, and dielectric-dependent PBE0 edges for the vibrating glass. The channel is two mirrored halves, whose backs are capped with hydrogen and face each other across a gap.", "check_against_measurements": {"summary": "Barriers for holes were compared with 18 photoemission values from three groups, mostly of simple oxides on GaN. A change of insulator within one group's values was 0.63 eV off, against 1.03 eV for predicting no change, but among the metal oxides alone it was hardly better than predicting no change. Barriers for electrons failed the same check (1.6 eV off, no better than no change), and oxynitrides, the interface's own dipole and the other properties are unchecked.", "properties": {"barrier for holes": {"bar": "missed, with an error in a change of 0.63 eV, where 0.5 was allowed and predicting no change gives 1.03", "least_change_taken_as_resolved": "0.65 eV"}}, "failed": {"barrier for electrons": "an error in a change of 1.63 eV, against a bar of 0.50 and 1.60 for predicting no change"}}, "known_limit": "Against 12 measured cases on GaN and SiC, ten of this method's conduction edges were within about 0.8 eV, as often high as low. MgO's was about 3 eV too low, and that of an oxide of Al and Ti 1.5 eV too high. So a change in the barrier for electrons between insulators was no better than predicting none.", "caveats": ["By our own rule, a cell is partly crystallised if its cations' strongest Bragg peak is over half a perfect crystal's. Glassy ones have 0.15 to 0.4 of it, and some lie between.", "The hybrid's gaps of these glasses can miss those of real films by about 2 eV either way. Silica's is 9.9 eV against a measured 8.9 (Afanas'ev and Stesmans, 2000), and MgO's barriers on GaN are 2.3 eV for holes and 0.1 for electrons, against a measured 1.2 and 2.8 (Supardan and colleagues, 2019)."], "quench_ps": 13.8, "partly_crystallised": false, "strongest_bragg_peak_of_the_cations": 0.2, "barriers_ev": {"electrons": 1.085, "holes": 2.27}, "r2scan_gap_at_one_k_point_ev": 2.462, "largest_force_left_ev_angstrom": 0.263, "structure_from_learned_potential": {"lattice_angstrom": [[9.228, 5.328, 0.0], [-9.228, 5.328, 0.0], [0.0, 0.0, 44.672]], "sites_fractional": [["Si", 0.0031, 0.5017, 0.6149], ["Si", 0.1559, 0.8323, 0.6135], ["Si", 0.998, 0.998, 0.609], ["Si", 0.1658, 0.3324, 0.6156], ["Si", 0.3319, 0.6691, 0.6152], ["Si", 0.3313, 0.1656, 0.6145], ["Si", 0.4997, 0.5072, 0.6147], ["Si", 0.6676, 0.8388, 0.6128], ["Si", 0.4955, 0.9992, 0.6157], ["Si", 0.6707, 0.3358, 0.6152], ["Si", 0.8324, 0.6689, 0.6113], ["Si", 0.8348, 0.1687, 0.6139], ["C", 0.1656, 0.67, 0.6003], ["C", 0.3286, 0.998, 0.6006], ["C", 0.1672, 0.1678, 0.5995], ["C", 0.3315, 0.5008, 0.6004], ["C", 0.4982, 0.8356, 0.6001], ["C", 0.501, 0.3362, 0.6016], ["C", 0.6655, 0.6688, 0.5992], ["C", 0.8336, 0.0039, 0.5981], ["C", 0.6647, 0.1667, 0.6009], ["C", 0.8341, 0.501, 0.6002], ["C", 0.9964, 0.8314, 0.5966], ["C", 0.0012, 0.335, 0.6001], ["Si", 0.1666, 0.6673, 0.5577], ["Si", 0.3325, 0.9992, 0.5577], ["Si", 0.1674, 0.1678, 0.5571], ["Si", 0.3328, 0.5, 0.5579], ["Si", 0.4992, 0.8338, 0.5577], ["Si", 0.5003, 0.3339, 0.5581], ["Si", 0.6659, 0.6667, 0.557], ["Si", 0.833, 0.001, 0.5564], ["Si", 0.6661, 0.1665, 0.5579], ["Si", 0.8334, 0.4996, 0.5574], ["Si", 0.9997, 0.8325, 0.5556], ["Si", 0.0005, 0.3338, 0.5577], ["C", 0.1667, 0.5, 0.5431], ["C", 0.3333, 0.8333, 0.5431], ["C", 0.1667, 1.0, 0.5431], ["C", 0.3333, 0.3333, 0.5431], ["C", 0.5, 0.6667, 0.5431], ["C", 0.5, 0.1667, 0.5431], ["C", 0.6667, 0.5, 0.5431], ["C", 0.8333, 0.8333, 0.5431], ["C", 0.6667, 1.0, 0.5431], ["C", 0.8333, 0.3333, 0.5431], ["C", 0.0, 0.6667, 0.5431], ["C", 0.0, 0.1667, 0.5431], ["Si", 0.1667, 0.5, 0.5007], ["Si", 0.3333, 0.8333, 0.5007], ["Si", 0.1667, 1.0, 0.5007], ["Si", 0.3333, 0.3333, 0.5007], ["Si", 0.5, 0.6667, 0.5007], ["Si", 0.5, 0.1667, 0.5007], ["Si", 0.6667, 0.5, 0.5007], ["Si", 0.8333, 0.8333, 0.5007], ["Si", 0.6667, 1.0, 0.5007], ["Si", 0.8333, 0.3333, 0.5007], ["Si", 0.0, 0.6667, 0.5007], ["Si", 0.0, 0.1667, 0.5007], ["C", 0.1667, 0.6667, 0.4866], ["C", 0.3333, 0.0, 0.4866], ["C", 0.1667, 0.1667, 0.4866], ["C", 0.3333, 0.5, 0.4866], ["C", 0.5, 0.8333, 0.4866], ["C", 0.5, 0.3333, 0.4866], ["C", 0.6667, 0.6667, 0.4866], ["C", 0.8333, 0.0, 0.4866], ["C", 0.6667, 0.1667, 0.4866], ["C", 0.8333, 0.5, 0.4866], ["C", 0.0, 0.8333, 0.4866], ["C", 0.0, 0.3333, 0.4866], ["Si", 0.1667, 0.6667, 0.4443], ["Si", 0.3333, 0.0, 0.4443], ["Si", 0.1667, 0.1667, 0.4443], ["Si", 0.3333, 0.5, 0.4443], ["Si", 0.5, 0.8333, 0.4443], ["Si", 0.5, 0.3333, 0.4443], ["Si", 0.6667, 0.6667, 0.4443], ["Si", 0.8333, 0.0, 0.4443], ["Si", 0.6667, 0.1667, 0.4443], ["Si", 0.8333, 0.5, 0.4443], ["Si", 0.0, 0.8333, 0.4443], ["Si", 0.0, 0.3333, 0.4443], ["C", 1.0, 0.5, 0.4304], ["C", 0.1667, 0.8333, 0.4304], ["C", 0.0, 0.0, 0.4304], ["C", 0.1667, 0.3333, 0.4304], ["C", 0.3333, 0.6667, 0.4304], ["C", 0.3333, 0.1667, 0.4304], ["C", 0.5, 0.5, 0.4304], ["C", 0.6667, 0.8333, 0.4304], ["C", 0.5, 1.0, 0.4304], ["C", 0.6667, 0.3333, 0.4304], ["C", 0.8333, 0.6667, 0.4304], ["C", 0.8333, 0.1667, 0.4304], ["Si", 1.0, 0.5, 0.388], ["Si", 0.1667, 0.8333, 0.388], ["Si", 0.0, 0.0, 0.388], ["Si", 0.1667, 0.3333, 0.388], ["Si", 0.3333, 0.6667, 0.388], ["Si", 0.3333, 0.1667, 0.388], ["Si", 0.5, 0.5, 0.388], ["Si", 0.6667, 0.8333, 0.388], ["Si", 0.5, 1.0, 0.388], ["Si", 0.6667, 0.3333, 0.388], ["Si", 0.8333, 0.6667, 0.388], ["Si", 0.8333, 0.1667, 0.388], ["C", 0.1667, 0.6667, 0.3739], ["C", 0.3333, 0.0, 0.3739], ["C", 0.1667, 0.1667, 0.3739], ["C", 0.3333, 0.5, 0.3739], ["C", 0.5, 0.8333, 0.3739], ["C", 0.5, 0.3333, 0.3739], ["C", 0.6667, 0.6667, 0.3739], ["C", 0.8333, 0.0, 0.3739], ["C", 0.6667, 0.1667, 0.3739], ["C", 0.8333, 0.5, 0.3739], ["C", 0.0, 0.8333, 0.3739], ["C", 0.0, 0.3333, 0.3739], ["H", 0.1667, 0.6667, 0.3499], ["H", 0.3333, 0.0, 0.3499], ["H", 0.1667, 0.1667, 0.3499], ["H", 0.3333, 0.5, 0.3499], ["H", 0.5, 0.8333, 0.3499], ["H", 0.5, 0.3333, 0.3499], ["H", 0.6667, 0.6667, 0.3499], ["H", 0.8333, 0.0, 0.3499], ["H", 0.6667, 0.1667, 0.3499], ["H", 0.8333, 0.5, 0.3499], ["H", 0.0, 0.8333, 0.3499], ["H", 0.0, 0.3333, 0.3499], ["Si", 0.9987, 0.506, 0.0019], ["Si", 0.1649, 0.836, 0.0006], ["Si", 0.0, 0.9999, 0.9975], ["Si", 0.1668, 0.3365, 0.9968], ["Si", 0.3334, 0.6685, 0.998], ["Si", 0.3396, 0.174, 0.0013], ["Si", 0.5013, 0.5065, 0.0025], ["Si", 0.667, 0.8315, 0.0013], ["Si", 0.5008, 0.0005, 0.0003], ["Si", 0.6617, 0.3323, 0.0014], ["Si", 0.8359, 0.6669, 0.0013], ["Si", 0.8378, 0.1746, 0.9987], ["C", 0.1679, 0.6696, 0.0141], ["C", 0.3348, 0.0036, 0.0141], ["C", 0.167, 0.1685, 0.0121], ["C", 0.3312, 0.5013, 0.0134], ["C", 0.5004, 0.8331, 0.0139], ["C", 0.5011, 0.3391, 0.0157], ["C", 0.6707, 0.6688, 0.0154], ["C", 0.8343, 0.0031, 0.0123], ["C", 0.668, 0.1683, 0.0139], ["C", 0.8301, 0.4989, 0.0149], ["C", 0.9984, 0.8354, 0.0144], ["C", 0.0031, 0.3389, 0.0133], ["Si", 0.1674, 0.6671, 0.0563], ["Si", 0.3335, 0.0005, 0.0564], ["Si", 0.1664, 0.1669, 0.0555], ["Si", 0.3319, 0.4999, 0.0559], ["Si", 0.4997, 0.833, 0.0562], ["Si", 0.5, 0.3342, 0.0573], ["Si", 0.6678, 0.6672, 0.0572], ["Si", 0.8337, 0.0007, 0.0556], ["Si", 0.6671, 0.1667, 0.0563], ["Si", 0.8326, 0.4997, 0.057], ["Si", 0.9996, 0.8342, 0.0564], ["Si", 0.001, 0.3344, 0.0559], ["C", 0.1667, 0.5, 0.0703], ["C", 0.3333, 0.8333, 0.0703], ["C", 0.1667, 1.0, 0.0703], ["C", 0.3333, 0.3333, 0.0703], ["C", 0.5, 0.6667, 0.0703], ["C", 0.5, 0.1667, 0.0703], ["C", 0.6667, 0.5, 0.0703], ["C", 0.8333, 0.8333, 0.0703], ["C", 0.6667, 1.0, 0.0703], ["C", 0.8333, 0.3333, 0.0703], ["C", 0.0, 0.6667, 0.0703], ["C", 0.0, 0.1667, 0.0703], ["Si", 0.1667, 0.5, 0.1127], ["Si", 0.3333, 0.8333, 0.1127], ["Si", 0.1667, 1.0, 0.1127], ["Si", 0.3333, 0.3333, 0.1127], ["Si", 0.5, 0.6667, 0.1127], ["Si", 0.5, 0.1667, 0.1127], ["Si", 0.6667, 0.5, 0.1127], ["Si", 0.8333, 0.8333, 0.1127], ["Si", 0.6667, 1.0, 0.1127], ["Si", 0.8333, 0.3333, 0.1127], ["Si", 0.0, 0.6667, 0.1127], ["Si", 0.0, 0.1667, 0.1127], ["C", 0.1667, 0.6667, 0.1268], ["C", 0.3333, 0.0, 0.1268], ["C", 0.1667, 0.1667, 0.1268], ["C", 0.3333, 0.5, 0.1268], ["C", 0.5, 0.8333, 0.1268], ["C", 0.5, 0.3333, 0.1268], ["C", 0.6667, 0.6667, 0.1268], ["C", 0.8333, 0.0, 0.1268], ["C", 0.6667, 0.1667, 0.1268], ["C", 0.8333, 0.5, 0.1268], ["C", 0.0, 0.8333, 0.1268], ["C", 0.0, 0.3333, 0.1268], ["Si", 0.1667, 0.6667, 0.1691], ["Si", 0.3333, 0.0, 0.1691], ["Si", 0.1667, 0.1667, 0.1691], ["Si", 0.3333, 0.5, 0.1691], ["Si", 0.5, 0.8333, 0.1691], ["Si", 0.5, 0.3333, 0.1691], ["Si", 0.6667, 0.6667, 0.1691], ["Si", 0.8333, 0.0, 0.1691], ["Si", 0.6667, 0.1667, 0.1691], ["Si", 0.8333, 0.5, 0.1691], ["Si", 0.0, 0.8333, 0.1691], ["Si", 0.0, 0.3333, 0.1691], ["C", 1.0, 0.5, 0.1831], ["C", 0.1667, 0.8333, 0.1831], ["C", 0.0, 0.0, 0.1831], ["C", 0.1667, 0.3333, 0.1831], ["C", 0.3333, 0.6667, 0.1831], ["C", 0.3333, 0.1667, 0.1831], ["C", 0.5, 0.5, 0.1831], ["C", 0.6667, 0.8333, 0.1831], ["C", 0.5, 1.0, 0.1831], ["C", 0.6667, 0.3333, 0.1831], ["C", 0.8333, 0.6667, 0.1831], ["C", 0.8333, 0.1667, 0.1831], ["Si", 1.0, 0.5, 0.2255], ["Si", 0.1667, 0.8333, 0.2255], ["Si", 0.0, 0.0, 0.2255], ["Si", 0.1667, 0.3333, 0.2255], ["Si", 0.3333, 0.6667, 0.2255], ["Si", 0.3333, 0.1667, 0.2255], ["Si", 0.5, 0.5, 0.2255], ["Si", 0.6667, 0.8333, 0.2255], ["Si", 0.5, 1.0, 0.2255], ["Si", 0.6667, 0.3333, 0.2255], ["Si", 0.8333, 0.6667, 0.2255], ["Si", 0.8333, 0.1667, 0.2255], ["C", 0.1667, 0.6667, 0.2396], ["C", 0.3333, 0.0, 0.2396], ["C", 0.1667, 0.1667, 0.2396], ["C", 0.3333, 0.5, 0.2396], ["C", 0.5, 0.8333, 0.2396], ["C", 0.5, 0.3333, 0.2396], ["C", 0.6667, 0.6667, 0.2396], ["C", 0.8333, 0.0, 0.2396], ["C", 0.6667, 0.1667, 0.2396], ["C", 0.8333, 0.5, 0.2396], ["C", 0.0, 0.8333, 0.2396], ["C", 0.0, 0.3333, 0.2396], ["H", 0.1667, 0.6667, 0.2635], ["H", 0.3333, 0.0, 0.2635], ["H", 0.1667, 0.1667, 0.2635], ["H", 0.3333, 0.5, 0.2635], ["H", 0.5, 0.8333, 0.2635], ["H", 0.5, 0.3333, 0.2635], ["H", 0.6667, 0.6667, 0.2635], ["H", 0.8333, 0.0, 0.2635], ["H", 0.6667, 0.1667, 0.2635], ["H", 0.8333, 0.5, 0.2635], ["H", 0.0, 0.8333, 0.2635], ["H", 0.0, 0.3333, 0.2635], ["O", 0.8379, 0.1651, 0.6505], ["O", 0.732, 0.1184, 0.8369], ["O", 0.2217, 0.6637, 0.8329], ["O", 0.0078, 0.5064, 0.651], ["O", 0.4925, 0.959, 0.8978], ["O", 0.928, 0.5953, 0.9185], ["Y", 0.9518, 0.0886, 0.6813], ["Y", 0.3114, 0.8495, 0.9336], ["O", 0.171, 0.5792, 0.729], ["O", 0.9384, 0.4562, 0.783], ["O", 0.4874, 0.1612, 0.7068], ["O", 0.8466, 0.657, 0.9635], ["B", 0.0977, 0.3191, 0.8725], ["O", 0.7822, 0.6676, 0.8795], ["O", 0.7962, 0.3008, 0.9081], ["O", 0.3454, 0.3375, 0.7123], ["O", 0.2764, 0.0197, 0.9133], ["Y", 0.0099, 0.3967, 0.9267], ["O", 0.2647, 0.1269, 0.8342], ["Y", 0.0543, 0.6455, 0.8693], ["Y", 0.251, 0.9538, 0.8012], ["O", 0.0839, 0.7358, 0.712], ["O", 0.5076, 0.5225, 0.6519], ["B", 0.5724, 0.6606, 0.9507], ["Y", 0.8393, 0.8409, 0.9213], ["Y", 0.4599, 0.3277, 0.8222], ["O", 0.7848, 0.8361, 0.8448], ["Y", 0.9719, 0.3301, 0.7461], ["O", 0.6806, 0.8512, 0.6483], ["O", 0.1535, 0.8315, 0.965], ["B", 0.294, 0.4483, 0.7803], ["O", 0.1837, 0.3331, 0.8978], ["O", 0.481, 0.6446, 0.7092], ["O", 0.1462, 0.3973, 0.785], ["O", 0.0608, 0.2243, 0.8496], ["O", 0.433, 0.6983, 0.8595], ["O", 0.3343, 0.1607, 0.6512], ["O", 0.3255, 0.6645, 0.6511], ["O", 0.6677, 0.5779, 0.8313], ["Y", 0.6731, 0.1351, 0.6851], ["Y", 0.8315, 0.5779, 0.7948], ["B", 0.7079, 0.5463, 0.7384], ["O", 0.6725, 0.9113, 0.7723], ["O", 0.6356, 0.3241, 0.9646], ["Y", 0.3566, 0.5735, 0.9012], ["O", 0.3388, 0.6753, 0.9618], ["B", 0.2024, 0.2323, 0.7108], ["O", 0.3749, 0.8596, 0.7778], ["O", 0.3743, 0.596, 0.7759], ["O", 0.0216, 0.0035, 0.8976], ["O", 0.513, 0.5312, 0.9658], ["Y", 0.6782, 0.7337, 0.6854], ["Y", 0.1839, 0.147, 0.9291], ["O", 0.8517, 0.694, 0.6488], ["Y", 0.3717, 0.0454, 0.8708], ["Y", 0.7037, 0.4232, 0.8874], ["O", 0.9313, 0.8456, 0.6901], ["B", 0.8131, 0.0241, 0.769], ["O", 0.928, 0.017, 0.7595], ["O", 0.8735, 0.4895, 0.8421], ["O", 0.0447, 0.4124, 0.8723], ["O", 0.4994, 0.998, 0.964], ["O", 0.1591, 0.3337, 0.9601], ["Y", 0.5908, 0.0412, 0.7976], ["O", 0.164, 0.3213, 0.6521], ["B", 0.9216, 0.5985, 0.9484], ["O", 0.8258, 0.1591, 0.7778], ["Y", 0.0176, 0.8866, 0.7411], ["O", 0.9992, 0.9951, 0.9608], ["Y", 0.9267, 0.3185, 0.825], ["O", 0.3726, 0.2076, 0.9645], ["O", 0.3547, 0.3621, 0.7819], ["O", 0.2298, 0.0359, 0.7597], ["Y", 0.5021, 0.3431, 0.6774], ["O", 0.536, 0.2671, 0.8608], ["B", 0.3607, 0.751, 0.8424], ["O", 0.6844, 0.344, 0.6528], ["O", 0.4335, 0.9009, 0.8373], ["O", 0.4904, 0.1759, 0.7937], ["O", 0.9791, 0.5224, 0.9646], ["O", 0.1151, 0.8359, 0.651], ["Y", 0.2788, 0.5098, 0.6851], ["O", 0.4852, 0.0036, 0.6526], ["Y", 0.2976, 0.9752, 0.6836], ["Y", 0.4247, 0.2352, 0.7499], ["O", 0.9908, 0.9694, 0.6454], ["O", 0.6606, 0.7972, 0.9644], ["O", 0.0497, 0.7607, 0.7858], ["O", 0.1012, 0.2783, 0.7127], ["O", 0.51, 0.3311, 0.921], ["Y", 0.0326, 0.0, 0.8512], ["O", 0.5723, 0.6629, 0.9206], ["O", 0.3355, 0.8213, 0.7124], ["O", 0.2033, 0.641, 0.9071], ["O", 0.7548, 0.973, 0.9069], ["O", 0.8497, 0.1962, 0.9626], ["Y", 0.1782, 0.6302, 0.7834], ["O", 0.8415, 0.3362, 0.7095], ["O", 0.1353, 0.8613, 0.8527], ["O", 0.1563, 0.0902, 0.7052], ["O", 0.8025, 0.6817, 0.749], ["B", 0.5085, 0.2929, 0.9491], ["Y", 0.4829, 0.7788, 0.7443], ["Y", 0.6419, 0.927, 0.865], ["O", 0.7383, 0.9862, 0.7041], ["B", 0.9725, 0.8376, 0.6599], ["O", 0.6489, 0.4372, 0.7592], ["Y", 0.6726, 0.095, 0.9292], ["B", 0.1968, 0.7127, 0.7177], ["O", 0.6851, 0.5223, 0.7073], ["Y", 0.8935, 0.5344, 0.6858], ["B", 0.7411, 0.6914, 0.8514]]}, "structure_after_r2scan": {"lattice_angstrom": [[9.228, 5.328, 0.0], [-9.228, 5.328, 0.0], [0.0, 0.0, 44.672]], "sites_fractional": [["Si", 0.0032, 0.4978, 0.6151], ["Si", 0.1535, 0.8283, 0.6131], ["Si", 0.996, 0.9946, 0.61], ["Si", 0.168, 0.3306, 0.6147], ["Si", 0.3322, 0.6656, 0.6144], ["Si", 0.3296, 0.1613, 0.614], ["Si", 0.5, 0.5018, 0.6133], ["Si", 0.6673, 0.8353, 0.6125], ["Si", 0.4926, 0.9941, 0.6149], ["Si", 0.6683, 0.3316, 0.6154], ["Si", 0.8308, 0.6647, 0.6108], ["Si", 0.8341, 0.1632, 0.6148], ["C", 0.1646, 0.6666, 0.6003], ["C", 0.3268, 0.9942, 0.6001], ["C", 0.1653, 0.1635, 0.5995], ["C", 0.3326, 0.4987, 0.5996], ["C", 0.4981, 0.8324, 0.5998], ["C", 0.4997, 0.3313, 0.601], ["C", 0.6651, 0.6658, 0.5986], ["C", 0.8331, 0.0006, 0.5982], ["C", 0.6644, 0.1633, 0.6014], ["C", 0.8335, 0.4971, 0.6005], ["C", 0.9948, 0.8291, 0.5967], ["C", 0.0001, 0.331, 0.6005], ["Si", 0.1663, 0.6668, 0.5577], ["Si", 0.3319, 0.9983, 0.5575], ["Si", 0.1667, 0.1666, 0.5572], ["Si", 0.3331, 0.4998, 0.5575], ["Si", 0.4994, 0.8332, 0.5575], ["Si", 0.5, 0.3328, 0.5578], ["Si", 0.666, 0.6665, 0.5567], ["Si", 0.8332, 0.0007, 0.5566], ["Si", 0.6662, 0.166, 0.5581], ["Si", 0.8333, 0.4988, 0.5575], ["Si", 0.9994, 0.8324, 0.5557], ["Si", 0.0001, 0.3329, 0.5579], ["C", 0.1667, 0.5, 0.5431], ["C", 0.3333, 0.8333, 0.5431], ["C", 0.1667, 1.0, 0.5431], ["C", 0.3333, 0.3333, 0.5431], ["C", 0.5, 0.6667, 0.5431], ["C", 0.5, 0.1667, 0.5431], ["C", 0.6667, 0.5, 0.5431], ["C", 0.8333, 0.8333, 0.5431], ["C", 0.6667, 1.0, 0.5431], ["C", 0.8333, 0.3333, 0.5431], ["C", 0.0, 0.6667, 0.5431], ["C", 0.0, 0.1667, 0.5431], ["Si", 0.1667, 0.5, 0.5007], ["Si", 0.3333, 0.8333, 0.5007], ["Si", 0.1667, 1.0, 0.5007], ["Si", 0.3333, 0.3333, 0.5007], ["Si", 0.5, 0.6667, 0.5007], ["Si", 0.5, 0.1667, 0.5007], ["Si", 0.6667, 0.5, 0.5007], ["Si", 0.8333, 0.8333, 0.5007], ["Si", 0.6667, 1.0, 0.5007], ["Si", 0.8333, 0.3333, 0.5007], ["Si", 0.0, 0.6667, 0.5007], ["Si", 0.0, 0.1667, 0.5007], ["C", 0.1667, 0.6667, 0.4866], ["C", 0.3333, 0.0, 0.4866], ["C", 0.1667, 0.1667, 0.4866], ["C", 0.3333, 0.5, 0.4866], ["C", 0.5, 0.8333, 0.4866], ["C", 0.5, 0.3333, 0.4866], ["C", 0.6667, 0.6667, 0.4866], ["C", 0.8333, 0.0, 0.4866], ["C", 0.6667, 0.1667, 0.4866], ["C", 0.8333, 0.5, 0.4866], ["C", 0.0, 0.8333, 0.4866], ["C", 0.0, 0.3333, 0.4866], ["Si", 0.1667, 0.6667, 0.4443], ["Si", 0.3333, 0.0, 0.4443], ["Si", 0.1667, 0.1667, 0.4443], ["Si", 0.3333, 0.5, 0.4443], ["Si", 0.5, 0.8333, 0.4443], ["Si", 0.5, 0.3333, 0.4443], ["Si", 0.6667, 0.6667, 0.4443], ["Si", 0.8333, 0.0, 0.4443], ["Si", 0.6667, 0.1667, 0.4443], ["Si", 0.8333, 0.5, 0.4443], ["Si", 0.0, 0.8333, 0.4443], ["Si", 0.0, 0.3333, 0.4443], ["C", 1.0, 0.5, 0.4304], ["C", 0.1667, 0.8333, 0.4304], ["C", 0.0, 0.0, 0.4304], ["C", 0.1667, 0.3333, 0.4304], ["C", 0.3333, 0.6667, 0.4304], ["C", 0.3333, 0.1667, 0.4304], ["C", 0.5, 0.5, 0.4304], ["C", 0.6667, 0.8333, 0.4304], ["C", 0.5, 1.0, 0.4304], ["C", 0.6667, 0.3333, 0.4304], ["C", 0.8333, 0.6667, 0.4304], ["C", 0.8333, 0.1667, 0.4304], ["Si", 1.0, 0.5, 0.388], ["Si", 0.1667, 0.8333, 0.388], ["Si", 0.0, 0.0, 0.388], ["Si", 0.1667, 0.3333, 0.388], ["Si", 0.3333, 0.6667, 0.388], ["Si", 0.3333, 0.1667, 0.388], ["Si", 0.5, 0.5, 0.388], ["Si", 0.6667, 0.8333, 0.388], ["Si", 0.5, 1.0, 0.388], ["Si", 0.6667, 0.3333, 0.388], ["Si", 0.8333, 0.6667, 0.388], ["Si", 0.8333, 0.1667, 0.388], ["C", 0.1667, 0.6667, 0.3739], ["C", 0.3333, 0.0, 0.3739], ["C", 0.1667, 0.1667, 0.3739], ["C", 0.3333, 0.5, 0.3739], ["C", 0.5, 0.8333, 0.3739], ["C", 0.5, 0.3333, 0.3739], ["C", 0.6667, 0.6667, 0.3739], ["C", 0.8333, 0.0, 0.3739], ["C", 0.6667, 0.1667, 0.3739], ["C", 0.8333, 0.5, 0.3739], ["C", 0.0, 0.8333, 0.3739], ["C", 0.0, 0.3333, 0.3739], ["H", 0.1667, 0.6667, 0.3499], ["H", 0.3333, 0.0, 0.3499], ["H", 0.1667, 0.1667, 0.3499], ["H", 0.3333, 0.5, 0.3499], ["H", 0.5, 0.8333, 0.3499], ["H", 0.5, 0.3333, 0.3499], ["H", 0.6667, 0.6667, 0.3499], ["H", 0.8333, 0.0, 0.3499], ["H", 0.6667, 0.1667, 0.3499], ["H", 0.8333, 0.5, 0.3499], ["H", 0.0, 0.8333, 0.3499], ["H", 0.0, 0.3333, 0.3499], ["Si", 0.9993, 0.5036, 0.0009], ["Si", 0.1689, 0.8374, 0.9991], ["Si", 0.9981, 0.9972, 0.9979], ["Si", 0.1677, 0.3372, 0.9973], ["Si", 0.3416, 0.6685, 0.0008], ["Si", 0.3396, 0.1737, 0.0006], ["Si", 0.5022, 0.508, 0.0012], ["Si", 0.669, 0.835, 0.0018], ["Si", 0.5009, 0.9993, 0.9995], ["Si", 0.6608, 0.3318, 0.0002], ["Si", 0.8375, 0.6656, 0.0005], ["Si", 0.8376, 0.1722, 0.999], ["C", 0.1707, 0.6692, 0.0128], ["C", 0.336, 0.004, 0.0135], ["C", 0.167, 0.1676, 0.0117], ["C", 0.3326, 0.4996, 0.0145], ["C", 0.5029, 0.8357, 0.0152], ["C", 0.5012, 0.3395, 0.0148], ["C", 0.6731, 0.6696, 0.0147], ["C", 0.8357, 0.0035, 0.0132], ["C", 0.6675, 0.1681, 0.0131], ["C", 0.8309, 0.4977, 0.0141], ["C", 0.001, 0.8336, 0.0137], ["C", 0.0027, 0.338, 0.0134], ["Si", 0.1678, 0.667, 0.0559], ["Si", 0.3336, 0.0006, 0.056], ["Si", 0.1664, 0.1667, 0.0553], ["Si", 0.3324, 0.4992, 0.0564], ["Si", 0.5005, 0.834, 0.0568], ["Si", 0.5, 0.3345, 0.0568], ["Si", 0.6682, 0.667, 0.0567], ["Si", 0.8338, 0.0006, 0.0559], ["Si", 0.6668, 0.1667, 0.0559], ["Si", 0.8323, 0.4991, 0.0565], ["Si", 0.0001, 0.8336, 0.056], ["Si", 0.0007, 0.3343, 0.0559], ["C", 0.1667, 0.5, 0.0703], ["C", 0.3333, 0.8333, 0.0703], ["C", 0.1667, 1.0, 0.0703], ["C", 0.3333, 0.3333, 0.0703], ["C", 0.5, 0.6667, 0.0703], ["C", 0.5, 0.1667, 0.0703], ["C", 0.6667, 0.5, 0.0703], ["C", 0.8333, 0.8333, 0.0703], ["C", 0.6667, 1.0, 0.0703], ["C", 0.8333, 0.3333, 0.0703], ["C", 0.0, 0.6667, 0.0703], ["C", 0.0, 0.1667, 0.0703], ["Si", 0.1667, 0.5, 0.1127], ["Si", 0.3333, 0.8333, 0.1127], ["Si", 0.1667, 1.0, 0.1127], ["Si", 0.3333, 0.3333, 0.1127], ["Si", 0.5, 0.6667, 0.1127], ["Si", 0.5, 0.1667, 0.1127], ["Si", 0.6667, 0.5, 0.1127], ["Si", 0.8333, 0.8333, 0.1127], ["Si", 0.6667, 1.0, 0.1127], ["Si", 0.8333, 0.3333, 0.1127], ["Si", 0.0, 0.6667, 0.1127], ["Si", 0.0, 0.1667, 0.1127], ["C", 0.1667, 0.6667, 0.1268], ["C", 0.3333, 0.0, 0.1268], ["C", 0.1667, 0.1667, 0.1268], ["C", 0.3333, 0.5, 0.1268], ["C", 0.5, 0.8333, 0.1268], ["C", 0.5, 0.3333, 0.1268], ["C", 0.6667, 0.6667, 0.1268], ["C", 0.8333, 0.0, 0.1268], ["C", 0.6667, 0.1667, 0.1268], ["C", 0.8333, 0.5, 0.1268], ["C", 0.0, 0.8333, 0.1268], ["C", 0.0, 0.3333, 0.1268], ["Si", 0.1667, 0.6667, 0.1691], ["Si", 0.3333, 0.0, 0.1691], ["Si", 0.1667, 0.1667, 0.1691], ["Si", 0.3333, 0.5, 0.1691], ["Si", 0.5, 0.8333, 0.1691], ["Si", 0.5, 0.3333, 0.1691], ["Si", 0.6667, 0.6667, 0.1691], ["Si", 0.8333, 0.0, 0.1691], ["Si", 0.6667, 0.1667, 0.1691], ["Si", 0.8333, 0.5, 0.1691], ["Si", 0.0, 0.8333, 0.1691], ["Si", 0.0, 0.3333, 0.1691], ["C", 1.0, 0.5, 0.1831], ["C", 0.1667, 0.8333, 0.1831], ["C", 0.0, 0.0, 0.1831], ["C", 0.1667, 0.3333, 0.1831], ["C", 0.3333, 0.6667, 0.1831], ["C", 0.3333, 0.1667, 0.1831], ["C", 0.5, 0.5, 0.1831], ["C", 0.6667, 0.8333, 0.1831], ["C", 0.5, 1.0, 0.1831], ["C", 0.6667, 0.3333, 0.1831], ["C", 0.8333, 0.6667, 0.1831], ["C", 0.8333, 0.1667, 0.1831], ["Si", 1.0, 0.5, 0.2255], ["Si", 0.1667, 0.8333, 0.2255], ["Si", 0.0, 0.0, 0.2255], ["Si", 0.1667, 0.3333, 0.2255], ["Si", 0.3333, 0.6667, 0.2255], ["Si", 0.3333, 0.1667, 0.2255], ["Si", 0.5, 0.5, 0.2255], ["Si", 0.6667, 0.8333, 0.2255], ["Si", 0.5, 1.0, 0.2255], ["Si", 0.6667, 0.3333, 0.2255], ["Si", 0.8333, 0.6667, 0.2255], ["Si", 0.8333, 0.1667, 0.2255], ["C", 0.1667, 0.6667, 0.2396], ["C", 0.3333, 0.0, 0.2396], ["C", 0.1667, 0.1667, 0.2396], ["C", 0.3333, 0.5, 0.2396], ["C", 0.5, 0.8333, 0.2396], ["C", 0.5, 0.3333, 0.2396], ["C", 0.6667, 0.6667, 0.2396], ["C", 0.8333, 0.0, 0.2396], ["C", 0.6667, 0.1667, 0.2396], ["C", 0.8333, 0.5, 0.2396], ["C", 0.0, 0.8333, 0.2396], ["C", 0.0, 0.3333, 0.2396], ["H", 0.1667, 0.6667, 0.2635], ["H", 0.3333, 0.0, 0.2635], ["H", 0.1667, 0.1667, 0.2635], ["H", 0.3333, 0.5, 0.2635], ["H", 0.5, 0.8333, 0.2635], ["H", 0.5, 0.3333, 0.2635], ["H", 0.6667, 0.6667, 0.2635], ["H", 0.8333, 0.0, 0.2635], ["H", 0.6667, 0.1667, 0.2635], ["H", 0.8333, 0.5, 0.2635], ["H", 0.0, 0.8333, 0.2635], ["H", 0.0, 0.3333, 0.2635], ["O", 0.8345, 0.1508, 0.6516], ["O", 0.7141, 0.0727, 0.8384], ["O", 0.2206, 0.6066, 0.8319], ["O", 0.0112, 0.4995, 0.6517], ["O", 0.4965, 0.9254, 0.8972], ["O", 0.9239, 0.5826, 0.9168], ["Y", 0.9177, 0.0491, 0.6856], ["Y", 0.3192, 0.8192, 0.9324], ["O", 0.1421, 0.5564, 0.7275], ["O", 0.9392, 0.421, 0.7865], ["O", 0.4782, 0.1438, 0.706], ["O", 0.8509, 0.6507, 0.9624], ["B", 0.0804, 0.2569, 0.8738], ["O", 0.6988, 0.618, 0.8826], ["O", 0.7904, 0.2779, 0.909], ["O", 0.3319, 0.3044, 0.7149], ["O", 0.2885, 0.9891, 0.9099], ["Y", 0.0086, 0.3654, 0.9287], ["O", 0.2574, 0.0855, 0.8344], ["Y", 0.0687, 0.6021, 0.87], ["Y", 0.2441, 0.9218, 0.799], ["O", 0.0681, 0.7222, 0.7104], ["O", 0.5147, 0.5123, 0.6503], ["B", 0.517, 0.6761, 0.9539], ["Y", 0.8048, 0.7977, 0.9249], ["Y", 0.4524, 0.2893, 0.8229], ["O", 0.7889, 0.7895, 0.843], ["Y", 0.9642, 0.2977, 0.7464], ["O", 0.6814, 0.8456, 0.6483], ["O", 0.1697, 0.838, 0.963], ["B", 0.3067, 0.4289, 0.7757], ["O", 0.1659, 0.2627, 0.8982], ["O", 0.458, 0.612, 0.7059], ["O", 0.1568, 0.3688, 0.7767], ["O", 0.0336, 0.1614, 0.8508], ["O", 0.4302, 0.6396, 0.8591], ["O", 0.3313, 0.1526, 0.6507], ["O", 0.328, 0.6611, 0.6503], ["O", 0.6577, 0.5303, 0.8316], ["Y", 0.6576, 0.1178, 0.684], ["Y", 0.8324, 0.5471, 0.7954], ["B", 0.7056, 0.5227, 0.7392], ["O", 0.6698, 0.8793, 0.7698], ["O", 0.6314, 0.327, 0.9633], ["Y", 0.3575, 0.5076, 0.9007], ["O", 0.3806, 0.6789, 0.9642], ["B", 0.1889, 0.2065, 0.7103], ["O", 0.369, 0.8301, 0.7758], ["O", 0.3807, 0.576, 0.7708], ["O", 0.0042, 0.9196, 0.9006], ["O", 0.5083, 0.5414, 0.9653], ["Y", 0.6556, 0.7008, 0.6819], ["Y", 0.1709, 0.0809, 0.9289], ["O", 0.8462, 0.6842, 0.6483], ["Y", 0.3798, 0.0051, 0.868], ["Y", 0.6995, 0.3982, 0.8873], ["O", 0.9101, 0.8271, 0.6901], ["B", 0.8013, 0.9997, 0.7644], ["O", 0.9109, 0.0116, 0.7468], ["O", 0.8713, 0.4583, 0.846], ["O", 0.0414, 0.3623, 0.8734], ["O", 0.4975, 0.9885, 0.9631], ["O", 0.1614, 0.3427, 0.9609], ["Y", 0.5819, 0.9953, 0.7982], ["O", 0.1782, 0.3268, 0.6508], ["B", 0.9211, 0.5872, 0.9468], ["O", 0.816, 0.126, 0.7784], ["Y", 0.0061, 0.8629, 0.7395], ["O", 0.987, 0.9808, 0.9616], ["Y", 0.9083, 0.2746, 0.8288], ["O", 0.3682, 0.2016, 0.9633], ["O", 0.3705, 0.3474, 0.782], ["O", 0.2174, 0.0125, 0.7592], ["Y", 0.4857, 0.3302, 0.6782], ["O", 0.533, 0.2328, 0.8614], ["B", 0.36, 0.6928, 0.8417], ["O", 0.6775, 0.3372, 0.6532], ["O", 0.4336, 0.8427, 0.8366], ["O", 0.4838, 0.137, 0.794], ["O", 0.9823, 0.5154, 0.9631], ["O", 0.1087, 0.8288, 0.6506], ["Y", 0.2477, 0.4992, 0.6834], ["O", 0.4757, 0.9924, 0.6517], ["Y", 0.2874, 0.9607, 0.6827], ["Y", 0.4236, 0.2108, 0.7504], ["O", 0.983, 0.9618, 0.6466], ["O", 0.6523, 0.8117, 0.9649], ["O", 0.0475, 0.7273, 0.7845], ["O", 0.0902, 0.2561, 0.7098], ["O", 0.5009, 0.3354, 0.9202], ["Y", 0.028, 0.9452, 0.8543], ["O", 0.5328, 0.6832, 0.9226], ["O", 0.3163, 0.795, 0.7106], ["O", 0.2077, 0.5901, 0.9091], ["O", 0.7745, 0.9643, 0.9048], ["O", 0.8485, 0.1851, 0.9628], ["Y", 0.1801, 0.5958, 0.7822], ["O", 0.8344, 0.3093, 0.709], ["O", 0.1421, 0.8161, 0.8521], ["O", 0.1409, 0.0638, 0.7037], ["O", 0.7985, 0.6566, 0.7507], ["B", 0.5031, 0.2936, 0.9481], ["Y", 0.4838, 0.7666, 0.7387], ["Y", 0.6368, 0.8774, 0.8667], ["O", 0.6866, 0.9464, 0.7051], ["B", 0.9613, 0.8261, 0.6599], ["O", 0.6538, 0.4083, 0.7588], ["Y", 0.6766, 0.0677, 0.9288], ["B", 0.1763, 0.6932, 0.717], ["O", 0.6772, 0.5036, 0.7081], ["Y", 0.8787, 0.5054, 0.6857], ["B", 0.7132, 0.6443, 0.852]]}, "definitions": "The barrier for holes is the channel's valence edge less the insulator's, and that for electrons is the insulator's conduction edge less the channel's. By our own rule, the glass's valence edge passes over one filled level for every 20 anions, which in oxides usually puts it 0.2 to 0.7 eV under the highest, and with nitrogen can put it further. Its conduction edge passes over up to as many empty levels that are spread over fewer than ten atoms.", "run_times": ["r²SCAN and HSE06 on the channel's crystal (8 atoms): 8 s on 16 vCPUs (Intel Xeon).", "melt, quench and vibrations of the glass with PET-MAD, 6 runs (100 atoms): 1,463 to 1,581 s each on 4 vCPUs (AMD EPYC).", "r²SCAN relaxation of the glass in the DFT code, 6 runs (100 atoms): 143 to 268 s each on 16 vCPUs (AMD EPYC).", "levels of the glass in the DFT code, once with HSE06 and twice with dielectric-dependent PBE0, 6 runs (100 atoms): 179 to 656 s each on 16 vCPUs (AMD EPYC, Intel Xeon).", "melt and quench of the insulator on the channel with PET-MAD, 10 runs (280 atoms): 1,084 to 1,749 s each on 16 vCPUs (AMD EPYC, Intel Xeon).", "r²SCAN relaxation of the stack in the DFT code, 10 runs (376 atoms): 214 to 684 s each on 16 vCPUs (AMD EPYC, Intel Xeon)."]}